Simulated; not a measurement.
{"formula": "NiRu3As6P2", "space_group": "P2/m", "property": "optical response and colour of a metal", "method": {"name": "r²SCAN", "program": "dft", "known_error": "In our tests on 21 metals, its reflectance near 633 nm missed the measured one by 4 percentage points in the median, but by 19 to 28 in copper, TiN and AuAl₂, and in an earlier test by 38 in VN."}, "notes": ["The spectrum is that of independent particles, without local fields or spin–orbit coupling. The free electrons' damping isn't calculated, but taken as 0.1 eV. The transitions between bands are smeared by 0.1 eV, and their lifetimes, which would smooth peaks and dips, are left out.", "A reflectance is a flat surface's at normal incidence, and the colour is that of its mirror reflection in daylight. They and ε are means over polarisations. The film is free-standing and has that mean ε, and the sunlight is AM1.5G. The sphere is far smaller than the wavelength, and a value for a range is a mean over photon energy.", "The lowest plasmon is taken as the first energy at which ε₁ rises through zero with an ε₂ under 2, or under 5 if that zero is sharp. The strongest peak of energy loss can lie far higher. Over 8 eV ε₁ often grazes zero, so the plasmon can be many eV wide, and another zero could have counted. Its energy hasn't been tested against measurement."], "values": {"unscreened_plasma_energy_of_free_electrons_eV": 2.51, "least_unscreened_plasma_energy_over_polarisations_eV": 1.63, "polarisation_of_plasmon_and_onset": "in the direction in which the crystal conducts best", "lowest_plasmon_eV": 22.23, "interband_onset_eV": null, "reflectance_percent": {"450 nm": 46, "550 nm": 46, "633 nm": 45, "650 nm": 44}, "permittivity_at_633_nm": {"ε1": 19, "ε2": 13}, "interband_ε2": {"0.5 eV": 13, "0.75 eV": 12, "1 eV": 7.5, "1.25 eV": 7.8, "1.5 eV": 10, "2 eV": 13, "3 eV": 16, "5 eV": 15}, "colour_CIELAB": {"L*": 73, "a*": -1, "b*": 0, "C*": 1}, "sunlight_absorbed_by_an_opaque_piece_percent": 56, "daylight_through_a_10_nm_film_percent": 24, "width_of_hyperbolic_range_eV": 0.0, "absorption_of_a_small_sphere_in_water_um2_per_um3": {"400 to 700 nm": 6.5, "700 to 1350 nm": 3.0}, "mean_interband_ε2_from_800_to_2500_nm": 10}, "structure": {"cell": {"a": 5.29, "b": 3.014, "c": 12.111, "beta": 90.83}, "sites": [["Ni", "1a", 0, 0, 0], ["Ru", "1c", 0, 0, 0.5], ["Ru", "2n", 0.4829, 0.5, 0.7503], ["As", "2m", 0.1637, 0, 0.1863], ["As", "2n", 0.3154, 0.5, 0.9365], ["As", "2n", 0.3299, 0.5, 0.4323], ["P", "2m", 0.1724, 0, 0.6829]], "relaxed_in": "r²SCAN", "starting_structure": "a calculated one, made by putting other elements into a structure from the Materials Project or the Crystallography Open Database and relaxing it with the learned potential PET-OMat"}, "ground_state": {"method": "r²SCAN", "program": "dft", "energy_above_hull_meV_per_atom": 38, "magnetic_order": "none"}, "notes_on_the_results": {"notes": ["The free electrons' plasma energy is 2.51 eV (3.3 along b, 2.2 at 13° from a and 1.6 at 14° from c). The plasmon is given for light polarised in the direction in which the crystal conducts best. That polarisation's ε₁ first rises through zero at 0.89 eV, but with an ε₂ of 8.2 that is too damped to count as a plasmon. The lowest zero that is sharp, or has little loss, is the plasmon at 22.23 eV.", "Up to 8 eV, the mean ε₂ of the transitions between bands has a local peak of 25 at 3.7 eV. For light polarised in the direction in which the crystal conducts best, the ε₂ of the transitions between bands is already over 1 at 0.3 eV, the lowest energy that is looked at, so no onset is given. A clear window, in which it stays under 1 just above the plasmon, is looked for only where the plasmon lies under 5 eV.", "At 633 nm, depending on the polarisation, the reflectance runs from 40 to 47%, a contrast of 6 points by the unrounded values.", "Between 0.5 and 5 eV, a small sphere of it in water absorbs with its most prominent peak at 0.87 eV, where its cross-section for each volume is 5.1 μm² per μm³ and ε is −0.95 + 8.8i for the polarisation that absorbs most. By 5 eV that cross-section has risen further, to 35. The sphere's plasmon needs ε₁ near −3.5 and a small ε₂.", "From 0.35 eV to 0.89 eV, ε₁ is negative for one polarisation and positive for another, and that is the widest of several such stretches. But to count as hyperbolic it has to be larger in size than ε₂ in both, and no such range is 0.05 eV wide. Within that stretch it comes nearest at 0.56 eV, where ε is −14 + 18i along b and 15 + 18i at 23° from c."]}, "run_times": {"this_property": ["r²SCAN single point with independent-particle optics (12 atoms, 294 k-points, 79 empty bands): 16 min on 16 vCPUs (AMD EPYC)."]}}